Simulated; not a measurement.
{"formula": "YMnPd6", "space_group": "P4/mmm", "property": "magnetic ground state among collinear orders", "method": {"name": "r²SCAN", "program": "dft", "known_error": "On metals of V to Ni other than oxides and halides in our tests, it told rightly whether a magnet has a net moment or is an antiferromagnet in 82 of 96, made strong magnets' net moments 14% too large on average, and gave moments to 13 of 22 that have no magnetic order. Its competing phases and elements may have used any of our builds. Put on one zero, their energies agreed within 0.13 meV per atom in nine of ten, but about one magnetic run in fifty ended in another state."}, "notes": ["The moments are spins alone, and a site's is that within a sphere whose radius is about 0.4 of its atom's shortest bond.", "A label such as Pd2 counts that element's sites, in the structure's order.", "Plain r²SCAN's moments in the antiferromagnetic metals that we tested were about right where the measured ones are large, but 1 to 2 μB too high where those are about 2 μB or less. Plain r²SCAN also gives moments, small or large, to many metals that have no magnetic order."], "caution": "Some of these results are doubtful; see the notes after them.", "structure": {"cell": {"a": 4.023, "c": 7.936}, "sites": [["Y", "1a", 0, 0, 0], ["Mn", "1b", 0, 0, 0.5], ["Pd", "1c", 0.5, 0.5, 0], ["Pd", "1d", 0.5, 0.5, 0.5], ["Pd", "4i", 0, 0.5, 0.2636]], "relaxed_in": "r²SCAN", "starting_structure": "a calculated one from the Alexandria database"}, "values": {"magnetic_order": "antiferromagnetic", "kind_of_order_is_decided_in_this_method": true, "net_moment_μB_per_formula_unit": 0.0, "site_moments_μB": {"Mn": [4.21, -4.21], "Pd2": [0.1, -0.1], "Pd3": [0.08, -0.08]}, "list_of_orders": [{"order": "spins opposed in none of the Mn–Mn pairs at 4.02 Å and half at 7.96 Å", "energy_meV_per_magnetic_atom": -1.3}, {"order": "the ground state's order (spins opposed in none of the Mn–Mn pairs at 4.02 Å and all at 7.96 Å)", "energy_meV_per_magnetic_atom": -0.4}, {"order": "parallel spins", "energy_meV_per_magnetic_atom": 0}, {"order": "spins opposed in half of the Mn–Mn pairs at 4.02 Å and none at 7.96 Å", "energy_meV_per_magnetic_atom": 11.3}, {"order": "spins opposed in all of the Mn–Mn pairs at 4.02 Å and all at 7.96 Å", "energy_meV_per_magnetic_atom": 51}]}, "ground_state": {"method": "r²SCAN", "program": "dft", "energy_above_hull_meV_per_atom": 23}, "notes_on_the_results": {"notes": ["By their coarse meshes of k-points, the list's energies can be several meV off.", "Spins are parallel out to 5.69 Å, and opposed in all of the Mn–Mn pairs at 7.94 Å and in none at 8.05 Å. The spins form alternating (001) layers, 7.9 Å apart.", "This is the lowest state found from eight collinear starts. The list's distances and energies, per Mn, are from rougher runs with fewer k-points, on the structure relaxed from parallel spins. With the two compared states relaxed and with the full k-points, this state lies 5.8 meV per Mn below parallel spins. The order that is lowest in the list ends 3.5 meV per Mn above this one. The list leaves out further states, from +11.8 up."]}}